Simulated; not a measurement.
{"series": "Hf through openings in monolayer 1T-HfS₂", "what_changes": "the opening", "about": "These values are gathered from the members' own records, and the series may have further members that aren't given here. A pair of members is compared in the methods that have both. The methods disagree on it if two put it in opposite orders, each by more than any stated margin, and it's otherwise too close to tell if one is within that margin. Signs are counted likewise. A percentage is null where the mean size is within the margin. Agreement between methods doesn't show that they're right.", "quantities": [{"quantity": "the barrier for one neutral atom to pass through, from where it lands on the upper face (0 where it falls into the opening; a low one can hide a deep trap, as it leaves out the energy to get away), in eV", "methods_and_checks": ["Plane-wave PAW DFT in our DFT code, on a neutral, free-standing sheet. r²SCAN+rVV10 (in TaS₂ and NbS₂, rev-vdW-DF2) relaxed the minima and paths, which the learned potential PET-MAD-S 1.6 proposed, and the other functionals are single points at its structures. The barriers are unchecked, as we found no measured one for a metal's passage through a known opening. Against related measurements, mostly on supported sheets or bulk crystals, r²SCAN+rVV10 missed two of our marks. Taking a top under the free atom's energy plus 0.3 eV as passable, it gave 4 of 5 reported outcomes (3 of them inferred with DFT's help), but not the only one that was blocked, Au at bilayer silica. For K on graphene it gave a binding 46% (0.46 eV) stronger, and a height just over 7% lower, than those on graphite, against marks of 25% and 7%. It met our marks on 6 bond lengths in graphene's holes (1.2% off on average; 4 are EXAFS fits of N-doped carbon powders) and on adatoms' sites and magnetism (5 of 6 right, but not Co's site). The search can miss a lower path or minimum. A second one, with other random starts and twice the effort, moved 5 of 58 random cases' barriers by over 0.1 eV: one down by 0.4 eV (53%), and four up by 8 to 14%. Another learned potential led DFT to a barrier over 0.1 eV lower in 2 of 27 (by 4 to 5%), and to such a deeper minimum in 1 of 28 (by 7% of its binding). Cells about twice as large moved 10 barriers by 0.05 eV on average (1.5% of their mean, but 45% of the smallest), and their binding energies by up to 7%, though the cases that depend most on the k-mesh weren't among them. In 4 cases VASP, on the same structures, differed by up to 0.02 eV in the barrier (at most 8%) and up to 0.13 eV in the binding energy (29% of that one)."], "members": [{"member": "no defect", "note": "The finer k-mesh moved r²SCAN+rVV10's binding energy from 5.32 to 4.78 eV, so it probably depends on the cell's size too.", "r²SCAN+rVV10": 2.71, "HSE06+rVV10": 2.65, "rev-vdW-DF2": 2.38, "RPBE": 2.38}, {"member": "one S vacancy in the upper face", "r²SCAN+rVV10": 2.34, "HSE06+rVV10": 2.44, "rev-vdW-DF2": 2.13, "RPBE": 2.2}, {"member": "two S vacancies, one in each face and as close as they can be", "note": "A trap lies on the path, out of which the atom has to climb about 2.2 eV in r²SCAN+rVV10, more than the barrier from above. In r²SCAN+rVV10 the cell's moment is 2 μB at the upper landing and 0 at the top, so the barrier assumes that the spin changes freely on the way.", "r²SCAN+rVV10": 1.8, "HSE06+rVV10": 1.85, "rev-vdW-DF2": 1.55, "RPBE": 1.61}], "agreement": {"margin": 0.1, "all methods": {"on_each_member's_sign": {"agree": 3, "disagree": 0}, "on_each_pair's_order": {"agree": 3, "disagree": 0}}, "HSE06+rVV10 against r²SCAN+rVV10": {"on_each_member's_sign": {"agree": 3, "disagree": 0}, "on_each_pair's_order": {"agree": 3, "disagree": 0}, "mean_difference": 0.03, "mean_absolute_difference_as_percent_of_the_mean_size": 3.1, "mean_absolute_difference_in_changes_between_members_as_percent_of_their_mean_size": 17.6}, "rev-vdW-DF2 against r²SCAN+rVV10": {"on_each_member's_sign": {"agree": 3, "disagree": 0}, "on_each_pair's_order": {"agree": 3, "disagree": 0}, "mean_difference": -0.263, "mean_absolute_difference_as_percent_of_the_mean_size": 11.5, "mean_absolute_difference_in_changes_between_members_as_percent_of_their_mean_size": 13.2}, "RPBE against r²SCAN+rVV10": {"on_each_member's_sign": {"agree": 3, "disagree": 0}, "on_each_pair's_order": {"agree": 3, "disagree": 0}, "mean_difference": -0.22, "mean_absolute_difference_as_percent_of_the_mean_size": 9.6, "mean_absolute_difference_in_changes_between_members_as_percent_of_their_mean_size": 20.9}}}, {"quantity": "the atom's binding energy in the deepest minimum that was found at the opening with the sheet's atoms in their places, from the free atom (positive where it binds), in eV", "methods_and_checks": ["Plane-wave PAW DFT in our DFT code, on a neutral, free-standing sheet. r²SCAN+rVV10 (in TaS₂ and NbS₂, rev-vdW-DF2) relaxed the minima and paths, which the learned potential PET-MAD-S 1.6 proposed, and the other functionals are single points at its structures. The barriers are unchecked, as we found no measured one for a metal's passage through a known opening. Against related measurements, mostly on supported sheets or bulk crystals, r²SCAN+rVV10 missed two of our marks. Taking a top under the free atom's energy plus 0.3 eV as passable, it gave 4 of 5 reported outcomes (3 of them inferred with DFT's help), but not the only one that was blocked, Au at bilayer silica. For K on graphene it gave a binding 46% (0.46 eV) stronger, and a height just over 7% lower, than those on graphite, against marks of 25% and 7%. It met our marks on 6 bond lengths in graphene's holes (1.2% off on average; 4 are EXAFS fits of N-doped carbon powders) and on adatoms' sites and magnetism (5 of 6 right, but not Co's site). The search can miss a lower path or minimum. A second one, with other random starts and twice the effort, moved 5 of 58 random cases' barriers by over 0.1 eV: one down by 0.4 eV (53%), and four up by 8 to 14%. Another learned potential led DFT to a barrier over 0.1 eV lower in 2 of 27 (by 4 to 5%), and to such a deeper minimum in 1 of 28 (by 7% of its binding). Cells about twice as large moved 10 barriers by 0.05 eV on average (1.5% of their mean, but 45% of the smallest), and their binding energies by up to 7%, though the cases that depend most on the k-mesh weren't among them. In 4 cases VASP, on the same structures, differed by up to 0.02 eV in the barrier (at most 8%) and up to 0.13 eV in the binding energy (29% of that one)."], "members": [{"member": "no defect", "note": "The finer k-mesh moved r²SCAN+rVV10's binding energy from 5.32 to 4.78 eV, so it probably depends on the cell's size too.", "r²SCAN+rVV10": 4.78, "HSE06+rVV10": 4.67, "rev-vdW-DF2": 4.92, "RPBE": 4.19}, {"member": "one S vacancy in the upper face", "note": "In r²SCAN+rVV10 a minimum away from the opening lies 0.11 eV deeper.", "r²SCAN+rVV10": 5.39, "HSE06+rVV10": 5.52, "rev-vdW-DF2": 5.29, "RPBE": 4.61}, {"member": "two S vacancies, one in each face and as close as they can be", "note": "In r²SCAN+rVV10 a minimum away from the opening lies 0.11 eV deeper. In its deepest minimum the guest has opened a bond of the sheet, and pushed one Hf 3.0 Å from its site. That minimum still counts, as each atom keeps at least half of its bonds.", "r²SCAN+rVV10": 5.6, "HSE06+rVV10": 5.81, "rev-vdW-DF2": 5.53, "RPBE": 4.81}], "agreement": {"margin": 0.1, "all methods": {"on_each_member's_sign": {"agree": 3, "disagree": 0}, "on_each_pair's_order": {"agree": 3, "disagree": 0}}, "HSE06+rVV10 against r²SCAN+rVV10": {"on_each_member's_sign": {"agree": 3, "disagree": 0}, "on_each_pair's_order": {"agree": 3, "disagree": 0}, "mean_difference": 0.0767, "mean_absolute_difference_as_percent_of_the_mean_size": 2.9, "mean_absolute_difference_in_changes_between_members_as_percent_of_their_mean_size": 39.0}, "rev-vdW-DF2 against r²SCAN+rVV10": {"on_each_member's_sign": {"agree": 3, "disagree": 0}, "on_each_pair's_order": {"agree": 3, "disagree": 0}, "mean_difference": -0.01, "mean_absolute_difference_as_percent_of_the_mean_size": 2.0, "mean_absolute_difference_in_changes_between_members_as_percent_of_their_mean_size": 29.3}, "RPBE against r²SCAN+rVV10": {"on_each_member's_sign": {"agree": 3, "disagree": 0}, "on_each_pair's_order": {"agree": 3, "disagree": 0}, "mean_difference": -0.72, "mean_absolute_difference_as_percent_of_the_mean_size": 13.7, "mean_absolute_difference_in_changes_between_members_as_percent_of_their_mean_size": 24.4}}}]}